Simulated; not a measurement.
{"formula": "Y2AuSn", "space_group": "P2_1/m", "property": "Mössbauer parameters", "of": {"nucleus": "197Au"}, "method": {"name": "r²SCAN", "program": "dft", "known_error": "Those of linear gold(I) were 11 to 38% too small, and those of square-planar gold(III) up to 1.9 mm/s off, most of all where the measured one is near zero."}, "notes": ["Spin–orbit coupling is left out, which can move the gradients at and beside Au and Sn. In our tests it moved some heavy elements' by next to nothing, and Bi's in Bi₂Se₃ by over half.", "The line was fitted to shifts from −1.47 to +2.45 mm/s, so one outside that range may be further off."], "caution": "The crystal's structure or ground state is in some doubt; see the notes after the results.", "structure": {"cell": {"a": 6.063, "b": 4.421, "c": 8.305, "beta": 110.71}, "sites": [["Y", "2e", 0.2108, 0.25, 0.4384], ["Y", "2e", 0.224, 0.25, 0.9185], ["Au", "2e", 0.677, 0.25, 0.2964], ["Sn", "2e", 0.6694, 0.25, 0.7911]], "relaxed_in": "r²SCAN", "starting_structure": "a calculated one from the Alexandria database"}, "values": {"sites": {"Au": {"isomer_shift_mm_per_s": null, "quadrupole_splitting_mm_per_s": 1.67, "Vzz_1e21_V_per_m2": 14.5, "asymmetry": 0.72, "Vzz_axis": "along c"}}}, "ground_state": {"method": "r²SCAN", "program": "dft", "energy_above_hull_meV_per_atom": 25, "magnetic_order": "none"}, "notes_on_the_results": {"notes": ["The parameters are for atoms at rest. Velocities are for the γ ray of 77.3 keV. The splitting has the sign of eQVzz, for the ground level's tabulated quadrupole moment Q of +547 mb (Stone, IAEA, INDC(NDS)-0833, 2021).", "At Au the isomer shift comes out as +6.11 mm/s.", "By Löwdin's projections in the DFT code, Au's d orbitals hold 9.56 electrons, and dxy + dx²−y² − (dxz + dyz)/2 − dz² is −0.03, with z along the axis of Vzz. These counts move charge from anions to cations, so they compare only between sites with like neighbours, and to about 0.03 electron. A positive imbalance makes Vzz more positive, but uneven p orbitals, which aren't counted, often outweigh it.", "The isomer shift is against a source in Pt, from the density at the nucleus by a straight line that is fitted to the measured shifts of 12 sites. It misses those by nearly a fifth of their range, so the shift isn't given as a value.", "The remaining notes are on the crystal's structure and ground state.", "Another structure of this formula, one from OQMD in space group Amm2, lies 8 meV per atom below the crystal."]}, "run_times": {"this_property": ["r²SCAN single point with electric field gradients (8 atoms, 1,920 k-points): 43 s on 16 vCPUs (Intel Xeon).", "r²SCAN single point with electric field gradients on a coarser k-mesh as a check (8 atoms, 880 k-points): 72 s on 4 vCPUs (Intel Xeon).", "r²SCAN single point (8 atoms, 432 k-points): 16 s on 16 vCPUs (AMD EPYC).", "Together these used 21 vCPU-minutes."]}}